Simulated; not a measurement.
{"series": "added H (1/8 for each (1×1) cell), on bare (0001) faces of the class: layered", "what_changes": "the material, and with it the slab's cell and thickness", "about": "These values are gathered from the members' own records, and the series may have further members that aren't given here. A pair of members is compared in the methods that have both. The methods disagree on it if two put it in opposite orders, each by more than any stated margin, and it's otherwise too close to tell if one is within that margin. Signs are counted likewise. A percentage is null where the mean size is within the margin. Agreement between methods doesn't show that they're right.", "quantities": [{"quantity": "the mean energy of 1/2 H₂(g) → H(surface), in eV", "methods_and_checks": ["r²SCAN+rVV10, on the lowest structures that a search on learned potentials and DFT's relaxations found. A mean or a change counts from the starting surface. RPBE, rev-vdW-DF2 and HSE06 are single points on the r²SCAN+rVV10 structures and lattice, and of those only rev-vdW-DF2 has dispersion. The cell keeps the untreated lattice, so a modified layer can be strained. Energies have no zero-point, thermal or spin–orbit terms, and none is a barrier. These values haven't been checked against measurements."], "members": [{"member": "a monolayer of MoS₂, at 1.4 per nm²", "note": "The added atoms lie on the surface, and break none of its back bonds.", "r²SCAN+rVV10": 1.3, "RPBE": 1.42, "rev-vdW-DF2": 1.3, "HSE06": 1.34}, {"member": "a monolayer of WS₂, at 1.4 per nm²", "note": "Back bonds broken in the cell: 1. Added atoms that lie beneath a neighbour: 0.", "r²SCAN+rVV10": 1.46, "RPBE": 1.55, "rev-vdW-DF2": 1.43, "HSE06": 1.47}], "agreement": {"margin": 0.03, "all methods": {"on_each_member's_sign": {"agree": 2, "disagree": 0}, "on_each_pair's_order": {"agree": 1, "disagree": 0}}, "RPBE against r²SCAN+rVV10": {"on_each_member's_sign": {"agree": 2, "disagree": 0}, "on_each_pair's_order": {"agree": 1, "disagree": 0}, "mean_difference": 0.105, "mean_absolute_difference_as_percent_of_the_mean_size": 7.6, "mean_absolute_difference_in_changes_between_members_as_percent_of_their_mean_size": 18.7}, "rev-vdW-DF2 against r²SCAN+rVV10": {"on_each_member's_sign": {"agree": 2, "disagree": 0}, "on_each_pair's_order": {"agree": 1, "disagree": 0}, "mean_difference": -0.015, "mean_absolute_difference_as_percent_of_the_mean_size": 1.1, "mean_absolute_difference_in_changes_between_members_as_percent_of_their_mean_size": 18.8}, "HSE06 against r²SCAN+rVV10": {"on_each_member's_sign": {"agree": 2, "disagree": 0}, "on_each_pair's_order": {"agree": 1, "disagree": 0}, "mean_difference": 0.025, "mean_absolute_difference_as_percent_of_the_mean_size": 1.8, "mean_absolute_difference_in_changes_between_members_as_percent_of_their_mean_size": 18.8}}}, {"quantity": "the rise of the vacuum level over the slab's inside, in eV", "methods_and_checks": [{"for": ["a monolayer of MoS₂, at 1.4 per nm²"], "about": "r²SCAN+rVV10, on the lowest structures that a search on learned potentials and DFT's relaxations found. A mean or a change counts from the starting surface. RPBE, rev-vdW-DF2 and HSE06 are single points on the r²SCAN+rVV10 structures and lattice, and of those only rev-vdW-DF2 has dispersion. The cell keeps the untreated lattice, so a modified layer can be strained. Energies have no zero-point, thermal or spin–orbit terms, and none is a barrier. These values haven't been checked against measurements."}, {"for": ["a monolayer of WS₂, at 1.4 per nm²"], "about": "r²SCAN+rVV10, on the lowest structures that a search on learned potentials and DFT's relaxations found. A mean or a change counts from the starting surface. RPBE, rev-vdW-DF2 and HSE06 are single points on the r²SCAN+rVV10 structures and lattice, and of those only rev-vdW-DF2 has dispersion. The cell keeps the untreated lattice, so a modified layer can be strained. Energies have no zero-point, thermal or spin–orbit terms, and none is a barrier. These values haven't been checked against measurements. A rebuilt layer's shift of levels depends on the structure that its search ended in, which all the methods share. In 76 such layers a second search moved it by a mean 22% (0.24 eV) in r²SCAN+rVV10, and by up to 2 eV, with a change of sign. It moved 78 plain overlayers' shifts by a mean 4%, and seven of those by 0.05 to 0.5 eV."}], "members": [{"member": "a monolayer of MoS₂, at 1.4 per nm²", "r²SCAN+rVV10": -0.25, "RPBE": -0.23, "rev-vdW-DF2": -0.23, "HSE06": -0.26}, {"member": "a monolayer of WS₂, at 1.4 per nm²", "r²SCAN+rVV10": -0.14, "RPBE": -0.13, "rev-vdW-DF2": -0.13, "HSE06": -0.14}], "agreement": {"margin": 0.03, "all methods": {"on_each_member's_sign": {"agree": 2, "disagree": 0}, "on_each_pair's_order": {"agree": 1, "disagree": 0}}, "RPBE against r²SCAN+rVV10": {"on_each_member's_sign": {"agree": 2, "disagree": 0}, "on_each_pair's_order": {"agree": 1, "disagree": 0}, "mean_difference": 0.015, "mean_absolute_difference_as_percent_of_the_mean_size": 7.7, "mean_absolute_difference_in_changes_between_members_as_percent_of_their_mean_size": 9.1}, "rev-vdW-DF2 against r²SCAN+rVV10": {"on_each_member's_sign": {"agree": 2, "disagree": 0}, "on_each_pair's_order": {"agree": 1, "disagree": 0}, "mean_difference": 0.015, "mean_absolute_difference_as_percent_of_the_mean_size": 7.7, "mean_absolute_difference_in_changes_between_members_as_percent_of_their_mean_size": 9.1}, "HSE06 against r²SCAN+rVV10": {"on_each_member's_sign": {"agree": 2, "disagree": 0}, "on_each_pair's_order": {"agree": 1, "disagree": 0}, "mean_difference": -0.005, "mean_absolute_difference_as_percent_of_the_mean_size": 2.6, "mean_absolute_difference_in_changes_between_members_as_percent_of_their_mean_size": 9.1}}}]}